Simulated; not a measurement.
{"material": "amorphous Si₀.₉P₀.₁O₂.₀₅ on GaN", "family": "amorphous insulators on GaN and silicon carbide", "design": {"channel": "GaN", "host": "Si", "guest": "P", "share": 0.1, "nitrogen": 0}, "what": "one periodic stack of amorphous Si₀.₉P₀.₁O₂.₀₅ and GaN(0001), with two interfaces", "formula": "Ga120H18N120O91P4Si36", "method": "Quenched from the melt with the learned potential PET-MAD, and partly relaxed in r²SCAN with the channel's inner planes held. The barriers use this stack's line-up, HSE06 edges for the channel, and dielectric-dependent PBE0 edges for the vibrating glass. The channel is two mirrored halves, whose backs are capped with hydrogen and face each other across a gap.", "check_against_measurements": {"summary": "Barriers for holes were compared with 18 photoemission values from three groups, mostly of simple oxides on GaN. A change of insulator within one group's values was 0.63 eV off, against 1.03 eV for predicting no change, but among the metal oxides alone it was hardly better than predicting no change. Barriers for electrons failed the same check (1.6 eV off, no better than no change), and oxynitrides, the interface's own dipole and the other properties are unchecked.", "properties": {"barrier for holes": {"bar": "missed, with an error in a change of 0.63 eV, where 0.5 was allowed and predicting no change gives 1.03", "least_change_taken_as_resolved": "0.65 eV"}}, "failed": {"barrier for electrons": "an error in a change of 1.63 eV, against a bar of 0.50 and 1.60 for predicting no change"}}, "known_limit": "Against 12 measured cases on GaN and SiC, ten of this method's conduction edges were within about 0.8 eV, as often high as low. MgO's was about 3 eV too low, and that of an oxide of Al and Ti 1.5 eV too high. So a change in the barrier for electrons between insulators was no better than predicting none.", "caveats": ["By our own rule, a cell is partly crystallised if its cations' strongest Bragg peak is over half a perfect crystal's. Glassy ones have 0.15 to 0.4 of it, and some lie between.", "The hybrid's gaps of these glasses can miss those of real films by about 2 eV either way. Silica's is 9.9 eV against a measured 8.9 (Afanas'ev and Stesmans, 2000), and MgO's barriers on GaN are 2.3 eV for holes and 0.1 for electrons, against a measured 1.2 and 2.8 (Supardan and colleagues, 2019)."], "against_photoemission": "This very pair wasn't compared. In the check's SiO₂ on GaN, the barrier for holes is within 0.1 eV of the median of 2 series of measurements (whose values span 1.2 eV). This design may miss by another amount.", "quench_ps": 13.8, "partly_crystallised": false, "strongest_bragg_peak_of_the_cations": 0.193, "barriers_ev": {"electrons": 4.434, "holes": 2.133}, "r2scan_gap_at_one_k_point_ev": 0.135, "largest_force_left_ev_angstrom": 0.124, "structure_from_learned_potential": {"lattice_angstrom": [[9.567, 5.524, 0.0], [-9.567, 5.524, 0.0], [0.0, 0.0, 46.483]], "sites_fractional": [["Ga", 0.9984, 0.4924, 0.6065], ["Ga", 0.1657, 0.8305, 0.6045], ["Ga", 0.9939, 0.9887, 0.6061], ["Ga", 0.1721, 0.3225, 0.6109], ["Ga", 0.3287, 0.6625, 0.6018], ["Ga", 0.3354, 0.1628, 0.5987], ["Ga", 0.4984, 0.4977, 0.6007], ["Ga", 0.6674, 0.8344, 0.6056], ["Ga", 0.5035, 0.9985, 0.5992], ["Ga", 0.665, 0.336, 0.6046], ["Ga", 0.8429, 0.6623, 0.604], ["Ga", 0.8322, 0.1656, 0.6061], ["N", 0.1592, 0.6617, 0.5902], ["N", 0.3349, 0.9946, 0.5878], ["N", 0.1628, 0.1583, 0.5916], ["N", 0.3258, 0.493, 0.5902], ["N", 0.5021, 0.8295, 0.5892], ["N", 0.5002, 0.3315, 0.587], ["N", 0.6718, 0.6686, 0.5921], ["N", 0.8314, 0.9984, 0.5911], ["N", 0.6693, 0.1707, 0.5899], ["N", 0.8346, 0.4938, 0.59], ["N", 0.0034, 0.8329, 0.5889], ["N", 0.0056, 0.3261, 0.5929], ["Ga", 0.1641, 0.6658, 0.5483], ["Ga", 0.3326, 0.9984, 0.5466], ["Ga", 0.1644, 0.1661, 0.5488], ["Ga", 0.3303, 0.4974, 0.5483], ["Ga", 0.5008, 0.8321, 0.5473], ["Ga", 0.5011, 0.3333, 0.5464], ["Ga", 0.6685, 0.668, 0.5486], ["Ga", 0.8332, 0.0001, 0.5488], ["Ga", 0.6686, 0.169, 0.5479], ["Ga", 0.8341, 0.4991, 0.5483], ["Ga", 0.001, 0.8342, 0.5479], ["Ga", 0.0017, 0.3323, 0.55], ["N", 0.0, 0.5, 0.534], ["N", 0.1667, 0.8333, 0.534], ["N", 0.0, 0.0, 0.534], ["N", 0.1667, 0.3333, 0.534], ["N", 0.3333, 0.6667, 0.534], ["N", 0.3333, 0.1667, 0.534], ["N", 0.5, 0.5, 0.534], ["N", 0.6667, 0.8333, 0.534], ["N", 0.5, 0.0, 0.534], ["N", 0.6667, 0.3333, 0.534], ["N", 0.8333, 0.6667, 0.534], ["N", 0.8333, 0.1667, 0.534], ["Ga", 0.0, 0.5, 0.4919], ["Ga", 0.1667, 0.8333, 0.4919], ["Ga", 0.0, 0.0, 0.4919], ["Ga", 0.1667, 0.3333, 0.4919], ["Ga", 0.3333, 0.6667, 0.4919], ["Ga", 0.3333, 0.1667, 0.4919], ["Ga", 0.5, 0.5, 0.4919], ["Ga", 0.6667, 0.8333, 0.4919], ["Ga", 0.5, 0.0, 0.4919], ["Ga", 0.6667, 0.3333, 0.4919], ["Ga", 0.8333, 0.6667, 0.4919], ["Ga", 0.8333, 0.1667, 0.4919], ["N", 0.1667, 0.6667, 0.4781], ["N", 0.3333, 1.0, 0.4781], ["N", 0.1667, 0.1667, 0.4781], ["N", 0.3333, 0.5, 0.4781], ["N", 0.5, 0.8333, 0.4781], ["N", 0.5, 0.3333, 0.4781], ["N", 0.6667, 0.6667, 0.4781], ["N", 0.8333, 1.0, 0.4781], ["N", 0.6667, 0.1667, 0.4781], ["N", 0.8333, 0.5, 0.4781], ["N", 0.0, 0.8333, 0.4781], ["N", 1.0, 0.3333, 0.4781], ["Ga", 0.1667, 0.6667, 0.436], ["Ga", 0.3333, 1.0, 0.436], ["Ga", 0.1667, 0.1667, 0.436], ["Ga", 0.3333, 0.5, 0.436], ["Ga", 0.5, 0.8333, 0.436], ["Ga", 0.5, 0.3333, 0.436], ["Ga", 0.6667, 0.6667, 0.436], ["Ga", 0.8333, 1.0, 0.436], ["Ga", 0.6667, 0.1667, 0.436], ["Ga", 0.8333, 0.5, 0.436], ["Ga", 0.0, 0.8333, 0.436], ["Ga", 1.0, 0.3333, 0.436], ["N", 0.0, 0.5, 0.4222], ["N", 0.1667, 0.8333, 0.4222], ["N", 0.0, 0.0, 0.4222], ["N", 0.1667, 0.3333, 0.4222], ["N", 0.3333, 0.6667, 0.4222], ["N", 0.3333, 0.1667, 0.4222], ["N", 0.5, 0.5, 0.4222], ["N", 0.6667, 0.8333, 0.4222], ["N", 0.5, 0.0, 0.4222], ["N", 0.6667, 0.3333, 0.4222], ["N", 0.8333, 0.6667, 0.4222], ["N", 0.8333, 0.1667, 0.4222], ["Ga", 0.0, 0.5, 0.3801], ["Ga", 0.1667, 0.8333, 0.3801], ["Ga", 0.0, 0.0, 0.3801], ["Ga", 0.1667, 0.3333, 0.3801], ["Ga", 0.3333, 0.6667, 0.3801], ["Ga", 0.3333, 0.1667, 0.3801], ["Ga", 0.5, 0.5, 0.3801], ["Ga", 0.6667, 0.8333, 0.3801], ["Ga", 0.5, 0.0, 0.3801], ["Ga", 0.6667, 0.3333, 0.3801], ["Ga", 0.8333, 0.6667, 0.3801], ["Ga", 0.8333, 0.1667, 0.3801], ["N", 0.1667, 0.6667, 0.3663], ["N", 0.3333, 1.0, 0.3663], ["N", 0.1667, 0.1667, 0.3663], ["N", 0.3333, 0.5, 0.3663], ["N", 0.5, 0.8333, 0.3663], ["N", 0.5, 0.3333, 0.3663], ["N", 0.6667, 0.6667, 0.3663], ["N", 0.8333, 1.0, 0.3663], ["N", 0.6667, 0.1667, 0.3663], ["N", 0.8333, 0.5, 0.3663], ["N", 0.0, 0.8333, 0.3663], ["N", 1.0, 0.3333, 0.3663], ["H", 0.3333, 1.0, 0.3444], ["H", 0.1667, 0.1667, 0.3444], ["H", 0.3333, 0.5, 0.3444], ["H", 0.5, 0.8333, 0.3444], ["H", 0.6667, 0.6667, 0.3444], ["H", 0.6667, 0.1667, 0.3444], ["H", 0.8333, 0.5, 0.3444], ["H", 0.0, 0.8333, 0.3444], ["H", 1.0, 0.3333, 0.3444], ["Ga", 0.9987, 0.5024, 0.0022], ["Ga", 0.1647, 0.8353, 0.0015], ["Ga", 0.9888, 0.9959, 0.0016], ["Ga", 0.167, 0.3407, 0.9986], ["Ga", 0.333, 0.6663, 0.0004], ["Ga", 0.3338, 0.1685, 0.0028], ["Ga", 0.4977, 0.498, 0.0002], ["Ga", 0.6737, 0.8433, 0.0019], ["Ga", 0.4953, 0.0018, 0.0033], ["Ga", 0.667, 0.3366, 0.9993], ["Ga", 0.8314, 0.6681, 0.9982], ["Ga", 0.8346, 0.1742, 0.0052], ["N", 0.1668, 0.6685, 0.0137], ["N", 0.3315, 0.999, 0.0162], ["N", 0.1608, 0.167, 0.0117], ["N", 0.3351, 0.5009, 0.0143], ["N", 0.5013, 0.8367, 0.0128], ["N", 0.5032, 0.3365, 0.0145], ["N", 0.6639, 0.67, 0.0122], ["N", 0.8304, 0.0076, 0.017], ["N", 0.6609, 0.1678, 0.0143], ["N", 0.8309, 0.5028, 0.0141], ["N", 0.9956, 0.832, 0.014], ["N", 0.0045, 0.3394, 0.0157], ["Ga", 0.1667, 0.6668, 0.056], ["Ga", 0.3328, 0.9995, 0.0573], ["Ga", 0.1654, 0.1672, 0.0553], ["Ga", 0.3336, 0.4996, 0.0559], ["Ga", 0.5, 0.8333, 0.0561], ["Ga", 0.5015, 0.3343, 0.0562], ["Ga", 0.6665, 0.6664, 0.0554], ["Ga", 0.8331, 0.0006, 0.0578], ["Ga", 0.6655, 0.1675, 0.0566], ["Ga", 0.8327, 0.5004, 0.0558], ["Ga", 0.999, 0.8323, 0.0559], ["Ga", 0.0022, 0.335, 0.0569], ["N", 0.0, 0.5, 0.0696], ["N", 0.1667, 0.8333, 0.0696], ["N", 0.0, 0.0, 0.0696], ["N", 0.1667, 0.3333, 0.0696], ["N", 0.3333, 0.6667, 0.0696], ["N", 0.3333, 0.1667, 0.0696], ["N", 0.5, 0.5, 0.0696], ["N", 0.6667, 0.8333, 0.0696], ["N", 0.5, 0.0, 0.0696], ["N", 0.6667, 0.3333, 0.0696], ["N", 0.8333, 0.6667, 0.0696], ["N", 0.8333, 0.1667, 0.0696], ["Ga", 0.0, 0.5, 0.1117], ["Ga", 0.1667, 0.8333, 0.1117], ["Ga", 0.0, 0.0, 0.1117], ["Ga", 0.1667, 0.3333, 0.1117], ["Ga", 0.3333, 0.6667, 0.1117], ["Ga", 0.3333, 0.1667, 0.1117], ["Ga", 0.5, 0.5, 0.1117], ["Ga", 0.6667, 0.8333, 0.1117], ["Ga", 0.5, 0.0, 0.1117], ["Ga", 0.6667, 0.3333, 0.1117], ["Ga", 0.8333, 0.6667, 0.1117], ["Ga", 0.8333, 0.1667, 0.1117], ["N", 0.1667, 0.6667, 0.1255], ["N", 0.3333, 1.0, 0.1255], ["N", 0.1667, 0.1667, 0.1255], ["N", 0.3333, 0.5, 0.1255], ["N", 0.5, 0.8333, 0.1255], ["N", 0.5, 0.3333, 0.1255], ["N", 0.6667, 0.6667, 0.1255], ["N", 0.8333, 1.0, 0.1255], ["N", 0.6667, 0.1667, 0.1255], ["N", 0.8333, 0.5, 0.1255], ["N", 0.0, 0.8333, 0.1255], ["N", 1.0, 0.3333, 0.1255], ["Ga", 0.1667, 0.6667, 0.1676], ["Ga", 0.3333, 1.0, 0.1676], ["Ga", 0.1667, 0.1667, 0.1676], ["Ga", 0.3333, 0.5, 0.1676], ["Ga", 0.5, 0.8333, 0.1676], ["Ga", 0.5, 0.3333, 0.1676], ["Ga", 0.6667, 0.6667, 0.1676], ["Ga", 0.8333, 1.0, 0.1676], ["Ga", 0.6667, 0.1667, 0.1676], ["Ga", 0.8333, 0.5, 0.1676], ["Ga", 0.0, 0.8333, 0.1676], ["Ga", 1.0, 0.3333, 0.1676], ["N", 0.0, 0.5, 0.1814], ["N", 0.1667, 0.8333, 0.1814], ["N", 0.0, 0.0, 0.1814], ["N", 0.1667, 0.3333, 0.1814], ["N", 0.3333, 0.6667, 0.1814], ["N", 0.3333, 0.1667, 0.1814], ["N", 0.5, 0.5, 0.1814], ["N", 0.6667, 0.8333, 0.1814], ["N", 0.5, 0.0, 0.1814], ["N", 0.6667, 0.3333, 0.1814], ["N", 0.8333, 0.6667, 0.1814], ["N", 0.8333, 0.1667, 0.1814], ["Ga", 0.0, 0.5, 0.2235], ["Ga", 0.1667, 0.8333, 0.2235], ["Ga", 0.0, 0.0, 0.2235], ["Ga", 0.1667, 0.3333, 0.2235], ["Ga", 0.3333, 0.6667, 0.2235], ["Ga", 0.3333, 0.1667, 0.2235], ["Ga", 0.5, 0.5, 0.2235], ["Ga", 0.6667, 0.8333, 0.2235], ["Ga", 0.5, 0.0, 0.2235], ["Ga", 0.6667, 0.3333, 0.2235], ["Ga", 0.8333, 0.6667, 0.2235], ["Ga", 0.8333, 0.1667, 0.2235], ["N", 0.1667, 0.6667, 0.2373], ["N", 0.3333, 1.0, 0.2373], ["N", 0.1667, 0.1667, 0.2373], ["N", 0.3333, 0.5, 0.2373], ["N", 0.5, 0.8333, 0.2373], ["N", 0.5, 0.3333, 0.2373], ["N", 0.6667, 0.6667, 0.2373], ["N", 0.8333, 1.0, 0.2373], ["N", 0.6667, 0.1667, 0.2373], ["N", 0.8333, 0.5, 0.2373], ["N", 0.0, 0.8333, 0.2373], ["N", 1.0, 0.3333, 0.2373], ["H", 0.3333, 1.0, 0.2592], ["H", 0.1667, 0.1667, 0.2592], ["H", 0.3333, 0.5, 0.2592], ["H", 0.5, 0.8333, 0.2592], ["H", 0.6667, 0.6667, 0.2592], ["H", 0.6667, 0.1667, 0.2592], ["H", 0.8333, 0.5, 0.2592], ["H", 0.0, 0.8333, 0.2592], ["H", 1.0, 0.3333, 0.2592], ["O", 0.9578, 0.3046, 0.6956], ["O", 0.5401, 0.8876, 0.8523], ["O", 0.4551, 0.6304, 0.6772], ["O", 0.3438, 0.6604, 0.9617], ["Si", 0.5447, 0.9435, 0.9298], ["O", 0.6567, 0.2442, 0.6864], ["O", 0.2422, 0.0338, 0.9196], ["O", 0.344, 0.3556, 0.8193], ["O", 0.0524, 0.9702, 0.7406], ["O", 0.3906, 0.5187, 0.9216], ["O", 0.6554, 0.076, 0.9106], ["Si", 0.4973, 0.2126, 0.7646], ["Si", 0.0088, 0.6678, 0.7777], ["O", 0.4822, 0.4399, 0.9614], ["Si", 0.5808, 0.8956, 0.7236], ["O", 0.9617, 0.8158, 0.6919], ["P", 0.8481, 0.3326, 0.9521], ["Si", 0.0163, 0.4482, 0.6764], ["O", 0.2357, 0.9687, 0.823], ["Si", 0.7761, 0.6517, 0.9271], ["O", 0.4008, 0.3073, 0.682], ["Si", 0.4864, 0.3393, 0.652], ["O", 0.4199, 0.9133, 0.8048], ["O", 0.6223, 0.1976, 0.778], ["Si", 0.262, 0.1619, 0.899], ["O", 0.6175, 0.9965, 0.6927], ["O", 0.6711, 0.1217, 0.8256], ["O", 0.9697, 0.4394, 0.6441], ["O", 0.0414, 0.5887, 0.8752], ["O", 0.6211, 0.5324, 0.8189], ["O", 0.9211, 0.682, 0.64], ["O", 0.0689, 0.8413, 0.868], ["O", 0.2181, 0.894, 0.6418], ["O", 0.6475, 0.8871, 0.8037], ["O", 0.136, 0.1954, 0.8955], ["O", 0.1731, 0.546, 0.917], ["O", 0.6335, 0.8597, 0.6485], ["Si", 0.2648, 0.5253, 0.9412], ["Si", 0.0634, 0.236, 0.8687], ["O", 0.3048, 0.659, 0.8675], ["O", 0.2851, 0.114, 0.8681], ["Si", 0.8737, 0.5294, 0.7203], ["O", 0.8913, 0.9724, 0.782], ["O", 0.7947, 0.3641, 0.7338], ["P", 0.4727, 0.444, 0.9288], ["O", 0.1467, 0.1652, 0.783], ["O", 0.5238, 0.5261, 0.732], ["O", 0.6623, 0.818, 0.7066], ["O", 0.3191, 0.6937, 0.639], ["Si", 0.2266, 0.9541, 0.8569], ["Si", 0.9607, 0.6768, 0.8747], ["O", 0.6403, 0.9057, 0.9523], ["O", 0.7979, 0.6297, 0.9602], ["O", 0.1826, 0.5108, 0.68], ["O", 0.8665, 0.9128, 0.9702], ["O", 0.4553, 0.9366, 0.7329], ["Si", 0.7277, 0.8946, 0.7739], ["Si", 0.8946, 0.7863, 0.6597], ["Si", 0.7928, 0.9209, 0.9411], ["Si", 0.5687, 0.9548, 0.8198], ["P", 0.53, 0.6323, 0.7514], ["Si", 0.0196, 0.0676, 0.7605], ["O", 0.6213, 0.5198, 0.9163], ["O", 0.1579, 0.8087, 0.7797], ["O", 0.4479, 0.983, 0.9504], ["P", 0.6642, 0.3213, 0.7122], ["O", 0.3676, 0.152, 0.9659], ["O", 0.8968, 0.173, 0.8757], ["O", 0.6389, 0.3722, 0.6421], ["O", 0.5041, 0.0075, 0.6413], ["Si", 0.3414, 0.9041, 0.708], ["O", 0.8929, 0.6609, 0.8004], ["O", 0.1942, 0.3088, 0.7087], ["O", 0.3848, 0.1671, 0.6387], ["O", 0.724, 0.6958, 0.665], ["O", 0.0907, 0.188, 0.8382], ["Si", 0.4806, 0.4507, 0.7992], ["Si", 0.4098, 0.8212, 0.8735], ["Si", 0.2948, 0.9386, 0.7932], ["O", 0.9709, 0.4707, 0.9626], ["O", 0.7572, 0.7871, 0.9219], ["Si", 0.823, 0.1545, 0.9061], ["O", 0.4743, 0.7308, 0.7431], ["Si", 0.0935, 0.94, 0.7088], ["O", 0.7161, 0.4842, 0.7073], ["O", 0.9388, 0.6395, 0.7462], ["O", 0.386, 0.0336, 0.686], ["O", 0.1435, 0.3909, 0.801], ["Si", 0.159, 0.5485, 0.8821], ["O", 0.6931, 0.9766, 0.7498], ["O", 0.1927, 0.8781, 0.7191], ["O", 0.9834, 0.5528, 0.6959], ["O", 0.1591, 0.0783, 0.689], ["O", 0.1712, 0.2679, 0.6497], ["O", 0.3282, 0.9074, 0.8724], ["O", 0.0396, 0.5471, 0.7883], ["O", 0.4997, 0.3434, 0.7796], ["Si", 0.0355, 0.4046, 0.7796], ["O", 0.4553, 0.8226, 0.9073], ["Si", 0.1809, 0.2723, 0.8093], ["O", 0.4506, 0.5595, 0.7814], ["Si", 0.7376, 0.2516, 0.8027], ["O", 0.5281, 0.2472, 0.7308], ["O", 0.4507, 0.4484, 0.6375], ["Si", 0.3217, 0.6498, 0.6711], ["O", 0.0807, 0.4141, 0.7464], ["O", 0.8773, 0.0655, 0.9244], ["O", 0.3309, 0.7715, 0.6917], ["O", 0.181, 0.8707, 0.9634], ["O", 0.8278, 0.6048, 0.8539], ["Si", 0.3638, 0.0184, 0.6523], ["Si", 0.6181, 0.7442, 0.6757], ["O", 0.7818, 0.1325, 0.6442], ["Si", 0.7738, 0.5458, 0.8214], ["O", 0.898, 0.6621, 0.9072], ["Si", 0.6448, 0.0146, 0.6591], ["O", 0.1266, 0.4011, 0.8698], ["O", 0.7091, 0.3264, 0.9597], ["O", 0.3987, 0.3004, 0.9137], ["O", 0.8695, 0.3125, 0.9197], ["O", 0.7582, 0.3917, 0.8188], ["O", 0.9365, 0.9313, 0.6432], ["O", 0.884, 0.2768, 0.7901], ["O", 0.6824, 0.7349, 0.7645], ["O", 0.9751, 0.1565, 0.7403], ["Si", 0.2297, 0.2449, 0.6803], ["O", 0.8457, 0.2051, 0.9663], ["Si", 0.053, 0.2978, 0.7212], ["Si", 0.3054, 0.0076, 0.9487], ["O", 0.1839, 0.3834, 0.9601], ["O", 0.353, 0.0722, 0.7723]]}, "structure_after_r2scan": {"lattice_angstrom": [[9.567, 5.524, 0.0], [-9.567, 5.524, 0.0], [0.0, 0.0, 46.483]], "sites_fractional": [["Ga", 0.9996, 0.4938, 0.606], ["Ga", 0.1677, 0.8328, 0.6043], ["Ga", 0.9949, 0.9901, 0.6054], ["Ga", 0.1734, 0.324, 0.6102], ["Ga", 0.3304, 0.6645, 0.6016], ["Ga", 0.3369, 0.1644, 0.5986], ["Ga", 0.4998, 0.4989, 0.6003], ["Ga", 0.6691, 0.8362, 0.6053], ["Ga", 0.5049, 0.0001, 0.5994], ["Ga", 0.6665, 0.3381, 0.6039], ["Ga", 0.8444, 0.6644, 0.6039], ["Ga", 0.8337, 0.1674, 0.6055], ["N", 0.1608, 0.6635, 0.5901], ["N", 0.337, 0.9967, 0.5877], ["N", 0.1644, 0.1595, 0.5914], ["N", 0.3274, 0.4951, 0.59], ["N", 0.5039, 0.8316, 0.5892], ["N", 0.5011, 0.3327, 0.5867], ["N", 0.6733, 0.6702, 0.5919], ["N", 0.8326, 1.0, 0.5907], ["N", 0.6701, 0.172, 0.5897], ["N", 0.8363, 0.4961, 0.5897], ["N", 0.0052, 0.8343, 0.5887], ["N", 0.0068, 0.3278, 0.5925], ["Ga", 0.1642, 0.666, 0.5483], ["Ga", 0.3329, 0.9986, 0.5466], ["Ga", 0.1647, 0.1663, 0.5488], ["Ga", 0.3304, 0.4978, 0.5483], ["Ga", 0.501, 0.8326, 0.5474], ["Ga", 0.5012, 0.3334, 0.5463], ["Ga", 0.6689, 0.6684, 0.5486], ["Ga", 0.8333, 0.0003, 0.5487], ["Ga", 0.6685, 0.1691, 0.5479], ["Ga", 0.8343, 0.4995, 0.5482], ["Ga", 0.0013, 0.8343, 0.5478], ["Ga", 0.0019, 0.3326, 0.5498], ["N", 0.0, 0.5, 0.534], ["N", 0.1667, 0.8333, 0.534], ["N", 0.0, 0.0, 0.534], ["N", 0.1667, 0.3333, 0.534], ["N", 0.3333, 0.6667, 0.534], ["N", 0.3333, 0.1667, 0.534], ["N", 0.5, 0.5, 0.534], ["N", 0.6667, 0.8333, 0.534], ["N", 0.5, 0.0, 0.534], ["N", 0.6667, 0.3333, 0.534], ["N", 0.8333, 0.6667, 0.534], ["N", 0.8333, 0.1667, 0.534], ["Ga", 0.0, 0.5, 0.4919], ["Ga", 0.1667, 0.8333, 0.4919], ["Ga", 0.0, 0.0, 0.4919], ["Ga", 0.1667, 0.3333, 0.4919], ["Ga", 0.3333, 0.6667, 0.4919], ["Ga", 0.3333, 0.1667, 0.4919], ["Ga", 0.5, 0.5, 0.4919], ["Ga", 0.6667, 0.8333, 0.4919], ["Ga", 0.5, 0.0, 0.4919], ["Ga", 0.6667, 0.3333, 0.4919], ["Ga", 0.8333, 0.6667, 0.4919], ["Ga", 0.8333, 0.1667, 0.4919], ["N", 0.1667, 0.6667, 0.4781], ["N", 0.3333, 1.0, 0.4781], ["N", 0.1667, 0.1667, 0.4781], ["N", 0.3333, 0.5, 0.4781], ["N", 0.5, 0.8333, 0.4781], ["N", 0.5, 0.3333, 0.4781], ["N", 0.6667, 0.6667, 0.4781], ["N", 0.8333, 1.0, 0.4781], ["N", 0.6667, 0.1667, 0.4781], ["N", 0.8333, 0.5, 0.4781], ["N", 0.0, 0.8333, 0.4781], ["N", 1.0, 0.3333, 0.4781], ["Ga", 0.1667, 0.6667, 0.436], ["Ga", 0.3333, 1.0, 0.436], ["Ga", 0.1667, 0.1667, 0.436], ["Ga", 0.3333, 0.5, 0.436], ["Ga", 0.5, 0.8333, 0.436], ["Ga", 0.5, 0.3333, 0.436], ["Ga", 0.6667, 0.6667, 0.436], ["Ga", 0.8333, 1.0, 0.436], ["Ga", 0.6667, 0.1667, 0.436], ["Ga", 0.8333, 0.5, 0.436], ["Ga", 0.0, 0.8333, 0.436], ["Ga", 1.0, 0.3333, 0.436], ["N", 0.0, 0.5, 0.4222], ["N", 0.1667, 0.8333, 0.4222], ["N", 0.0, 0.0, 0.4222], ["N", 0.1667, 0.3333, 0.4222], ["N", 0.3333, 0.6667, 0.4222], ["N", 0.3333, 0.1667, 0.4222], ["N", 0.5, 0.5, 0.4222], ["N", 0.6667, 0.8333, 0.4222], ["N", 0.5, 0.0, 0.4222], ["N", 0.6667, 0.3333, 0.4222], ["N", 0.8333, 0.6667, 0.4222], ["N", 0.8333, 0.1667, 0.4222], ["Ga", 0.0, 0.5, 0.3801], ["Ga", 0.1667, 0.8333, 0.3801], ["Ga", 0.0, 0.0, 0.3801], ["Ga", 0.1667, 0.3333, 0.3801], ["Ga", 0.3333, 0.6667, 0.3801], ["Ga", 0.3333, 0.1667, 0.3801], ["Ga", 0.5, 0.5, 0.3801], ["Ga", 0.6667, 0.8333, 0.3801], ["Ga", 0.5, 0.0, 0.3801], ["Ga", 0.6667, 0.3333, 0.3801], ["Ga", 0.8333, 0.6667, 0.3801], ["Ga", 0.8333, 0.1667, 0.3801], ["N", 0.1667, 0.6667, 0.3663], ["N", 0.3333, 1.0, 0.3663], ["N", 0.1667, 0.1667, 0.3663], ["N", 0.3333, 0.5, 0.3663], ["N", 0.5, 0.8333, 0.3663], ["N", 0.5, 0.3333, 0.3663], ["N", 0.6667, 0.6667, 0.3663], ["N", 0.8333, 1.0, 0.3663], ["N", 0.6667, 0.1667, 0.3663], ["N", 0.8333, 0.5, 0.3663], ["N", 0.0, 0.8333, 0.3663], ["N", 1.0, 0.3333, 0.3663], ["H", 0.3333, 1.0, 0.3444], ["H", 0.1667, 0.1667, 0.3444], ["H", 0.3333, 0.5, 0.3444], ["H", 0.5, 0.8333, 0.3444], ["H", 0.6667, 0.6667, 0.3444], ["H", 0.6667, 0.1667, 0.3444], ["H", 0.8333, 0.5, 0.3444], ["H", 0.0, 0.8333, 0.3444], ["H", 1.0, 0.3333, 0.3444], ["Ga", 0.9981, 0.5014, 0.0016], ["Ga", 0.1658, 0.8354, 0.0008], ["Ga", 0.9922, 0.9968, 0.0011], ["Ga", 0.168, 0.3405, 0.9979], ["Ga", 0.3321, 0.6652, 0.9998], ["Ga", 0.335, 0.1692, 0.0026], ["Ga", 0.4987, 0.4981, 0.9997], ["Ga", 0.6673, 0.8413, 0.0016], ["Ga", 0.4949, 0.0027, 0.0008], ["Ga", 0.6675, 0.3364, 0.9985], ["Ga", 0.8326, 0.6686, 0.998], ["Ga", 0.8345, 0.1725, 0.0042], ["N", 0.1661, 0.6676, 0.0133], ["N", 0.3323, 0.9994, 0.0158], ["N", 0.1627, 0.1682, 0.0118], ["N", 0.3359, 0.5009, 0.014], ["N", 0.4981, 0.8368, 0.0126], ["N", 0.5045, 0.3372, 0.0143], ["N", 0.6647, 0.6712, 0.0118], ["N", 0.8294, 0.0042, 0.0157], ["N", 0.6612, 0.1673, 0.0137], ["N", 0.8309, 0.5023, 0.0139], ["N", 0.9974, 0.8321, 0.0138], ["N", 0.0046, 0.3382, 0.0152], ["Ga", 0.1665, 0.6668, 0.0557], ["Ga", 0.3332, 0.9995, 0.0569], ["Ga", 0.1656, 0.1675, 0.0553], ["Ga", 0.3336, 0.4996, 0.0557], ["Ga", 0.4993, 0.8338, 0.0558], ["Ga", 0.5018, 0.3344, 0.0561], ["Ga", 0.6666, 0.6666, 0.0553], ["Ga", 0.833, 0.0003, 0.0572], ["Ga", 0.6649, 0.167, 0.0561], ["Ga", 0.8326, 0.5003, 0.0557], ["Ga", 0.9993, 0.8322, 0.0558], ["Ga", 0.0022, 0.3349, 0.0565], ["N", 0.0, 0.5, 0.0696], ["N", 0.1667, 0.8333, 0.0696], ["N", 0.0, 0.0, 0.0696], ["N", 0.1667, 0.3333, 0.0696], ["N", 0.3333, 0.6667, 0.0696], ["N", 0.3333, 0.1667, 0.0696], ["N", 0.5, 0.5, 0.0696], ["N", 0.6667, 0.8333, 0.0696], ["N", 0.5, 0.0, 0.0696], ["N", 0.6667, 0.3333, 0.0696], ["N", 0.8333, 0.6667, 0.0696], ["N", 0.8333, 0.1667, 0.0696], ["Ga", 0.0, 0.5, 0.1117], ["Ga", 0.1667, 0.8333, 0.1117], ["Ga", 0.0, 0.0, 0.1117], ["Ga", 0.1667, 0.3333, 0.1117], ["Ga", 0.3333, 0.6667, 0.1117], ["Ga", 0.3333, 0.1667, 0.1117], ["Ga", 0.5, 0.5, 0.1117], ["Ga", 0.6667, 0.8333, 0.1117], ["Ga", 0.5, 0.0, 0.1117], ["Ga", 0.6667, 0.3333, 0.1117], ["Ga", 0.8333, 0.6667, 0.1117], ["Ga", 0.8333, 0.1667, 0.1117], ["N", 0.1667, 0.6667, 0.1255], ["N", 0.3333, 1.0, 0.1255], ["N", 0.1667, 0.1667, 0.1255], ["N", 0.3333, 0.5, 0.1255], ["N", 0.5, 0.8333, 0.1255], ["N", 0.5, 0.3333, 0.1255], ["N", 0.6667, 0.6667, 0.1255], ["N", 0.8333, 1.0, 0.1255], ["N", 0.6667, 0.1667, 0.1255], ["N", 0.8333, 0.5, 0.1255], ["N", 0.0, 0.8333, 0.1255], ["N", 1.0, 0.3333, 0.1255], ["Ga", 0.1667, 0.6667, 0.1676], ["Ga", 0.3333, 1.0, 0.1676], ["Ga", 0.1667, 0.1667, 0.1676], ["Ga", 0.3333, 0.5, 0.1676], ["Ga", 0.5, 0.8333, 0.1676], ["Ga", 0.5, 0.3333, 0.1676], ["Ga", 0.6667, 0.6667, 0.1676], ["Ga", 0.8333, 1.0, 0.1676], ["Ga", 0.6667, 0.1667, 0.1676], ["Ga", 0.8333, 0.5, 0.1676], ["Ga", 0.0, 0.8333, 0.1676], ["Ga", 1.0, 0.3333, 0.1676], ["N", 0.0, 0.5, 0.1814], ["N", 0.1667, 0.8333, 0.1814], ["N", 0.0, 0.0, 0.1814], ["N", 0.1667, 0.3333, 0.1814], ["N", 0.3333, 0.6667, 0.1814], ["N", 0.3333, 0.1667, 0.1814], ["N", 0.5, 0.5, 0.1814], ["N", 0.6667, 0.8333, 0.1814], ["N", 0.5, 0.0, 0.1814], ["N", 0.6667, 0.3333, 0.1814], ["N", 0.8333, 0.6667, 0.1814], ["N", 0.8333, 0.1667, 0.1814], ["Ga", 0.0, 0.5, 0.2235], ["Ga", 0.1667, 0.8333, 0.2235], ["Ga", 0.0, 0.0, 0.2235], ["Ga", 0.1667, 0.3333, 0.2235], ["Ga", 0.3333, 0.6667, 0.2235], ["Ga", 0.3333, 0.1667, 0.2235], ["Ga", 0.5, 0.5, 0.2235], ["Ga", 0.6667, 0.8333, 0.2235], ["Ga", 0.5, 0.0, 0.2235], ["Ga", 0.6667, 0.3333, 0.2235], ["Ga", 0.8333, 0.6667, 0.2235], ["Ga", 0.8333, 0.1667, 0.2235], ["N", 0.1667, 0.6667, 0.2373], ["N", 0.3333, 1.0, 0.2373], ["N", 0.1667, 0.1667, 0.2373], ["N", 0.3333, 0.5, 0.2373], ["N", 0.5, 0.8333, 0.2373], ["N", 0.5, 0.3333, 0.2373], ["N", 0.6667, 0.6667, 0.2373], ["N", 0.8333, 1.0, 0.2373], ["N", 0.6667, 0.1667, 0.2373], ["N", 0.8333, 0.5, 0.2373], ["N", 0.0, 0.8333, 0.2373], ["N", 1.0, 0.3333, 0.2373], ["H", 0.3333, 1.0, 0.2592], ["H", 0.1667, 0.1667, 0.2592], ["H", 0.3333, 0.5, 0.2592], ["H", 0.5, 0.8333, 0.2592], ["H", 0.6667, 0.6667, 0.2592], ["H", 0.6667, 0.1667, 0.2592], ["H", 0.8333, 0.5, 0.2592], ["H", 0.0, 0.8333, 0.2592], ["H", 1.0, 0.3333, 0.2592], ["O", 0.9593, 0.3104, 0.6953], ["O", 0.5483, 0.8958, 0.8532], ["O", 0.4546, 0.6313, 0.6762], ["O", 0.3445, 0.6601, 0.9612], ["Si", 0.5543, 0.9454, 0.9311], ["O", 0.6526, 0.2572, 0.6863], ["O", 0.2553, 0.0388, 0.9191], ["O", 0.349, 0.3612, 0.8197], ["O", 0.0568, 0.9764, 0.7406], ["O", 0.3955, 0.5214, 0.9211], ["O", 0.6609, 0.0759, 0.911], ["Si", 0.5023, 0.2218, 0.7655], ["Si", 0.0172, 0.6756, 0.7778], ["O", 0.4891, 0.444, 0.961], ["Si", 0.5848, 0.9033, 0.7239], ["O", 0.9629, 0.8221, 0.6917], ["P", 0.849, 0.333, 0.9516], ["Si", 0.0159, 0.4536, 0.6762], ["O", 0.2362, 0.9727, 0.8231], ["Si", 0.7835, 0.6562, 0.9268], ["O", 0.4024, 0.3101, 0.6817], ["Si", 0.4899, 0.342, 0.6521], ["O", 0.4264, 0.9227, 0.8057], ["O", 0.629, 0.2073, 0.778], ["Si", 0.2705, 0.1668, 0.8988], ["O", 0.6261, 0.0081, 0.6931], ["O", 0.679, 0.1297, 0.8255], ["O", 0.9697, 0.442, 0.6436], ["O", 0.056, 0.6006, 0.8739], ["O", 0.6296, 0.5407, 0.8193], ["O", 0.9218, 0.6859, 0.6398], ["O", 0.0734, 0.849, 0.8685], ["O", 0.2222, 0.8991, 0.6413], ["O", 0.6507, 0.8934, 0.8037], ["O", 0.1451, 0.2014, 0.8948], ["O", 0.1754, 0.5427, 0.9163], ["O", 0.6335, 0.8626, 0.6487], ["Si", 0.2674, 0.5244, 0.9407], ["Si", 0.0696, 0.2408, 0.8682], ["O", 0.3176, 0.6624, 0.868], ["O", 0.2946, 0.1198, 0.868], ["Si", 0.8771, 0.5359, 0.7206], ["O", 0.8966, 0.9797, 0.7818], ["O", 0.7972, 0.3696, 0.7332], ["P", 0.4796, 0.449, 0.9285], ["O", 0.154, 0.1731, 0.7824], ["O", 0.5197, 0.5331, 0.7325], ["O", 0.6596, 0.8215, 0.7063], ["O", 0.3224, 0.6997, 0.6386], ["Si", 0.2311, 0.9585, 0.857], ["Si", 0.9698, 0.6831, 0.875], ["O", 0.6535, 0.9068, 0.9527], ["O", 0.802, 0.6331, 0.96], ["O", 0.1824, 0.518, 0.6791], ["O", 0.9004, 0.9301, 0.967], ["O", 0.4594, 0.9441, 0.7328], ["Si", 0.7326, 0.9019, 0.7741], ["Si", 0.8943, 0.7895, 0.6596], ["Si", 0.8094, 0.9281, 0.9405], ["Si", 0.5752, 0.9626, 0.8206], ["P", 0.532, 0.6401, 0.7524], ["Si", 0.025, 0.0746, 0.7605], ["O", 0.6275, 0.5269, 0.9156], ["O", 0.1669, 0.8169, 0.7792], ["O", 0.4602, 0.9873, 0.9528], ["P", 0.6646, 0.3319, 0.7128], ["O", 0.3718, 0.1545, 0.9657], ["O", 0.9022, 0.1785, 0.8751], ["O", 0.6423, 0.3781, 0.6411], ["O", 0.5074, 0.0111, 0.6415], ["Si", 0.3444, 0.9092, 0.7083], ["O", 0.8996, 0.668, 0.8002], ["O", 0.1953, 0.3158, 0.7076], ["O", 0.39, 0.1705, 0.6383], ["O", 0.7235, 0.6991, 0.6646], ["O", 0.0948, 0.1911, 0.8377], ["Si", 0.4869, 0.4594, 0.8003], ["Si", 0.4167, 0.826, 0.8741], ["Si", 0.3006, 0.9462, 0.7937], ["O", 0.973, 0.4706, 0.962], ["O", 0.7687, 0.7937, 0.921], ["Si", 0.8283, 0.1585, 0.9055], ["O", 0.4775, 0.7393, 0.7441], ["Si", 0.0956, 0.9449, 0.7087], ["O", 0.7192, 0.4958, 0.7084], ["O", 0.9478, 0.6464, 0.7462], ["O", 0.3888, 0.0386, 0.6862], ["O", 0.1498, 0.3962, 0.8004], ["Si", 0.1678, 0.553, 0.8814], ["O", 0.6998, 0.9838, 0.7497], ["O", 0.1934, 0.8801, 0.7182], ["O", 0.9815, 0.5587, 0.695], ["O", 0.1611, 0.0819, 0.6884], ["O", 0.1747, 0.2703, 0.649], ["O", 0.3309, 0.9074, 0.8715], ["O", 0.0488, 0.5554, 0.7881], ["O", 0.5055, 0.354, 0.7799], ["Si", 0.0418, 0.4118, 0.7794], ["O", 0.4586, 0.8291, 0.9084], ["Si", 0.1868, 0.278, 0.8092], ["O", 0.457, 0.5688, 0.7827], ["Si", 0.7446, 0.2595, 0.8027], ["O", 0.5298, 0.2565, 0.7315], ["O", 0.4528, 0.449, 0.6369], ["Si", 0.3236, 0.6554, 0.6709], ["O", 0.083, 0.4205, 0.7459], ["O", 0.8854, 0.0708, 0.923], ["O", 0.3387, 0.7802, 0.6912], ["O", 0.189, 0.8701, 0.9625], ["O", 0.8381, 0.612, 0.854], ["Si", 0.367, 0.0219, 0.6526], ["Si", 0.6172, 0.7463, 0.6757], ["O", 0.7832, 0.134, 0.6435], ["Si", 0.7822, 0.5541, 0.8216], ["O", 0.9047, 0.6619, 0.9074], ["Si", 0.6486, 0.0185, 0.6594], ["O", 0.1309, 0.4059, 0.868], ["O", 0.7102, 0.3279, 0.9588], ["O", 0.4079, 0.3062, 0.9132], ["O", 0.8704, 0.3155, 0.9191], ["O", 0.7662, 0.4003, 0.8185], ["O", 0.9341, 0.9316, 0.6422], ["O", 0.8892, 0.2843, 0.7893], ["O", 0.6872, 0.7426, 0.7642], ["O", 0.9802, 0.1615, 0.7397], ["Si", 0.2315, 0.2489, 0.68], ["O", 0.8451, 0.204, 0.9653], ["Si", 0.0551, 0.3037, 0.7209], ["Si", 0.3125, 0.0101, 0.9488], ["O", 0.1875, 0.3814, 0.9593], ["O", 0.3587, 0.08, 0.7728]]}, "definitions": "The barrier for holes is the channel's valence edge less the insulator's, and that for electrons is the insulator's conduction edge less the channel's. By our own rule, the glass's valence edge passes over one filled level for every 20 anions, which in oxides usually puts it 0.2 to 0.7 eV under the highest, and with nitrogen can put it further. Its conduction edge passes over up to as many empty levels that are spread over fewer than ten atoms.", "run_times": ["r²SCAN and HSE06 on the channel's crystal (4 atoms): 11 s on 16 vCPUs (Intel Xeon).", "melt, quench and vibrations of the glass with PET-MAD, 6 runs (116 atoms): 1,612 to 3,331 s each on 4 vCPUs (AMD EPYC, Intel Xeon).", "r²SCAN relaxation of the glass in the DFT code, 6 runs (116 atoms): 200 to 483 s each on 16 vCPUs (AMD EPYC).", "levels of the glass in the DFT code, once with HSE06 and twice with dielectric-dependent PBE0, 6 runs (116 atoms): 255 to 432 s each on 16 vCPUs (AMD EPYC, Intel Xeon).", "melt and quench of the insulator on the channel with PET-MAD, 10 runs (299 atoms): 1,452 to 3,161 s each on 16 vCPUs (AMD EPYC).", "r²SCAN relaxation of the stack in the DFT code, 10 runs (389 atoms): 347 to 1,696 s each on 16 vCPUs (AMD EPYC, Intel Xeon)."]}